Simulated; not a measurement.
{"formula": "CrBr3", "space_group": "R-3", "property": "effective masses", "method": {"name": "r²SCAN+U+rVV10 without spin–orbit coupling or phonons, as the bare bands' conductivity masses, averaged over each edge's carriers at 300 K", "program": "The DFT code and BoltzTraP2 26.3.1"}, "notes": ["A carrier's mass is the harmonic mean over directions.", "The distance to the next band is the least at one k-point, among the states within 0.1 eV of the edge.", "A density-of-states mass is that of one band with both spins which would hold as many carriers.", "The moments are held in their order, which a real crystal may have lost at 300 K. Another order, even of nearly the same energy, can halve or double a heavy mass.", "These masses can depend strongly on the U, and with the same U two codes differed by a quarter in one of our tests. Real carriers in such a crystal may hop as small polarons, which are left out.", "Coordinates of k are in the reciprocal axes of the conventional cell.", "The remaining notes are on the crystal's structure and ground state.", "In our tests on five chlorides and bromides, the gap in r²SCAN with a U was up to 1.5 eV too narrow.", "r²SCAN+U+rVV10 can choose the wrong magnetic order, or give one to a crystal that really has none."], "caution": "Some of these results are doubtful; see the notes after them.", "values": {"electron_mass_mₑ": 4.5, "electron_masses_by_direction_mₑ": {"in the ab plane": 5.6, "along c": 3.2}, "electron_density_of_states_mass_mₑ": 8.8, "effective_density_of_conduction_states_at_300_K_per_cm3": 6.5e+20, "conduction_bottom_at": "near k = (0.2, 0.28, 1.07)", "distance_to_the_next_conduction_band_of_its_spin_eV": 0.0, "distance_to_the_conduction_bottom_of_the_other_spin_eV": 1.27, "hole_mass_mₑ": 5.2, "hole_masses_by_direction_mₑ": {"in the ab plane": 5.2, "along c": 5.1}, "hole_density_of_states_mass_mₑ": 8.5, "effective_density_of_valence_states_at_300_K_per_cm3": 6.2e+20, "valence_top_at": "near k = (0.35, 0.15, 0.82)", "distance_to_the_next_valence_band_of_its_spin_eV": 0.0, "distance_to_the_valence_top_of_the_other_spin_eV": 0.22}, "structure": {"cell": {"a": 6.34, "c": 18.343}, "sites": [["Cr", "6c", 0, 0, 0.1664], ["Br", "18f", -0.0184, 0.3159, 0.0883]], "relaxed_in": "r²SCAN+U+rVV10 (U = 1 eV on Cr)", "starting_structure": "a measured one from the Crystallography Open Database"}, "ground_state": {"method": "r²SCAN+U+rVV10", "program": "dft", "energy_above_hull_meV_per_atom": 0, "magnetic_order": "ferromagnetic"}, "notes_on_the_results": {"notes": ["HSE06 puts the valence top at Γ, so the holes' masses may differ from these."], "on_the_method": {"known_error": "We have no test on magnets or on bands as narrow as its electrons' and holes', whose masses depend strongly on the functional and the U, and whose real carriers often hop as small polarons."}}, "run_times": {"this_property": ["r²SCAN+U+rVV10 single point with band energies, 7 runs (8 atoms, 200 k-points, spin-polarised): from 7 s (bands at 14 k-points) to 24 s (bands at 320 k-points) on 16 vCPUs, summing to 1.9 min.", "BoltzTraP2, band interpolation and Boltzmann transport (8 atoms, 12 bands, 570 irreducible k-points): 48 s on 4 vCPUs (AMD EPYC).", "Together these used 33 vCPU-minutes."]}}